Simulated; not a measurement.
{"formula": "Y3NbN4", "space_group": "Cmmm", "property": "optical response and colour of a metal", "method": {"name": "r²SCAN", "program": "dft", "known_error": "In our tests on 21 metals, its reflectance near 633 nm missed the measured one by 4 percentage points in the median, but by 19 to 28 in copper, TiN and AuAl₂, and in an earlier test by 38 in VN."}, "notes": ["The spectrum is that of independent particles, without local fields or spin–orbit coupling. The free electrons' damping isn't calculated, but taken as 0.1 eV. The transitions between bands are smeared by 0.1 eV, and their lifetimes, which would smooth peaks and dips, are left out.", "A reflectance is a flat surface's at normal incidence, and the colour is that of its mirror reflection in daylight. They and ε are means over polarisations. The film is free-standing and has that mean ε, and the sunlight is AM1.5G. The sphere is far smaller than the wavelength, and a value for a range is a mean over photon energy. The dip is the lowest clear local minimum from 390 to 750 nm, and its place is only rough.", "The lowest plasmon is taken as the first energy at which ε₁ rises through zero with an ε₂ under 2, or under 5 if that zero is sharp. The strongest peak of energy loss can lie far higher."], "structure": {"cell": {"a": 6.735, "b": 9.461, "c": 3.343}, "sites": [["Y", "2a", 0, 0, 0], ["Y", "4f", 0.25, 0.25, 0.5], ["Nb", "2b", 0.5, 0, 0], ["N", "4h", 0.2672, 0, 0.5], ["N", "4i", 0, 0.2633, 0]], "relaxed_in": "r²SCAN", "starting_structure": "a calculated one from the Alexandria database"}, "values": {"unscreened_plasma_energy_of_free_electrons_eV": 4.73, "least_unscreened_plasma_energy_over_polarisations_eV": 4.31, "polarisation_of_plasmon_and_onset": "along c", "lowest_plasmon_eV": 2.05, "interband_onset_eV": null, "width_of_clear_window_above_plasmon_eV": 0.28, "reflectance_percent": {"450 nm": 19, "550 nm": 15, "633 nm": 41, "650 nm": 47}, "permittivity_at_633_nm": {"ε1": -1.8, "ε2": 3.6}, "dip_in_reflectance": {"wavelength_nm": 540, "reflectance_percent": 15}, "interband_ε2": {"0.5 eV": 23, "0.75 eV": 4.3, "1 eV": 2.3, "1.25 eV": 4.3, "1.5 eV": 9.0, "2 eV": 3.1, "3 eV": 3.9, "5 eV": 4.5}, "plasmonic_quality_−ε1/ε2_at_633_nm": 0.5, "colour_CIELAB": {"L*": 52, "a*": 24, "b*": 3, "C*": 24}, "sunlight_absorbed_by_an_opaque_piece_percent": 49, "daylight_through_a_10_nm_film_percent": 74, "width_of_hyperbolic_range_eV": 0.11, "absorption_of_a_small_sphere_in_water_um2_per_um3": {"400 to 700 nm": 22, "700 to 1350 nm": 17}, "mean_interband_ε2_from_800_to_2500_nm": 6.3}, "ground_state": {"method": "r²SCAN", "program": "dft", "energy_above_hull_meV_per_atom": 72, "magnetic_order": "none"}, "notes_on_the_results": {"notes": ["The free electrons' plasma energy is 4.73 eV (4.3 along a, 4.9 along b and 4.9 along c). The plasmon is given for light polarised along c, where the crystal conducts best. With the transitions between bands, the lowest plasmon lies at 2.05 eV, where that polarisation's ε₁ rises through zero and ε₂, with the free electrons' part, is 1.2. By axis, the lowest plasmons are: 1.11 eV along a, none under 8 eV (a zero at 2.08 eV is too damped) along b and 2.05 eV along c.", "Up to 8 eV, the mean ε₂ of the transitions between bands has local peaks of 10 at 1.4 eV and 5.7 at 3.8 eV. For light polarised along c, the ε₂ of the transitions between bands is already over 1 at 0.3 eV, the lowest energy that is looked at, so no onset is given. But it falls under 1 higher up. Counting only energies below 5 eV, it stays there longest from 1.90 eV, and that stretch ends at 2.33 eV. It stays under 1 from the plasmon up to 2.33 eV, which is a clear window of 0.28 eV.", "At 633 nm, by axis, ε is −3.2 + 5.4i along a, −1.3 + 4.2i along b and −0.90 + 1.3i along c. Depending on the polarisation, it reflects 49% along a, 37% along b and 38% along c, a contrast of 12 points.", "Between 0.5 and 5 eV, a small sphere of it in water absorbs with its most prominent peak at 1.74 eV, where its cross-section for each volume is 58 μm² per μm³ and ε is −3.5 + 1.5i for the polarisation that absorbs most. The sphere's plasmon needs ε₁ near −3.5 and a small ε₂.", "From 1.17 eV to 1.28 eV the crystal is hyperbolic: ε₁ is negative for one polarisation and positive for another, and in both larger in size than ε₂. The loss matters least at 1.23 eV, where ε is 9.1 + 6.6i along a, −6.9 + 4.9i along b and −16 + 3.1i along c. Its lower end is set by the positive ε₁, and just beyond it ε is 3.6 + 3.8i along a. Its upper end is set by the positive ε₁, and just beyond it ε is 13 + 13i along a."]}, "run_times": {"this_property": ["r²SCAN single point with independent-particle optics (8 atoms, 600 k-points, 300-point k-mesh for the optics, 88 bands, k·p interpolation between the k-points): 52 s on 4 vCPUs (Intel Xeon)."]}}